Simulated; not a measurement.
{"title": "On β-ZrF₄(100) with one added ZrF₄ unit, one Zr atom takes 1 OiPr in exchange for the surface's halide", "sort": "ligand exchange", "process": "A model of a step in thermal atomic layer etching. Materials and reagents are varied systematically, so this pair needn't be a known or workable etch.", "surface": "β-ZrF₄(100) with one added ZrF₄ unit. The reacting atom is the added Zr. As prepared it has 6 F as neighbours, of which 2 F are terminal. But the starting surface here is a rebuilt form that a search found, 0.06 eV below the prepared one in r²SCAN+rVV10, in which the Zr atom has 6 F as neighbours.", "notation": "Each energy is that of its equation's right side less the left, so it's negative where energy is released. What isn't in square brackets is a gas. OiPr is isopropoxide.", "series": [{"series": "On fluorides and fluorinated surfaces, a metal atom takes 1 OiPr in exchange for the surface's halide", "what_changes": "the surface", "here": "β-ZrF₄(100) with one added ZrF₄ unit"}, {"series": "On β-ZrF₄(100) with one added ZrF₄ unit, one Zr atom takes 1 of an anionic ligand in exchange for the surface's halide", "what_changes": "the ligand", "here": "OiPr"}, {"series": "On β-ZrF₄(100) with one added ZrF₄ unit, one Zr atom takes one OiPr after another", "what_changes": "their number", "here": 1}], "method": {"slab": "The slab was cut from the crystal, at r²SCAN+rVV10's lattice, as a stoichiometric and nonpolar one whose ending the learned potential PET-MAD chose. Both its sides were relaxed in r²SCAN+rVV10 before its lowest atoms were held. One formula unit was then put on top, in the lowest place that the potential found, as a model of a rough surface. A search with that potential then led to a lower form of its top, which DFT confirmed and relaxed. For this record DFT relaxed all but the 54 held atoms of the slab's 165 (Zr₃₃F₁₃₂), in a periodic cell of 12.59 by 12.59 Å at 75° (1.54 nm²) that is 35 Å high.", "dft": "Plane-wave PAW DFT in our DFT code, with a cutoff of 570 eV (around which the plane waves fade out), the Γ point alone, Gaussian smearing of 0.02 eV and a dipole correction. Each gas is one molecule in a box, at the same cutoff. Structures were converged on r²SCAN+rVV10's own forces, to 0.03 eV/Å unless a doubt says otherwise, by our optimiser, in which a learned potential only chooses the next point. Each energy is then a single point with a search for lower electronic states, magnetic ones included. The values in HSE06-D3(BJ), rev-vdW-DF2, RPBE and ωB97M-V are such single points on r²SCAN+rVV10's structures, and not those methods' own minima or saddles. RPBE has no dispersion term, so can put a state that dispersion binds, as it does a large adsorbed molecule, far too high. The values on a finer k-mesh are single points on the same structures.", "search": "Each changed surface was searched with the potential PET-MAD-S 1.6, learned from r²SCAN without spin, with D3(BJ) added, in 144 to 480 relaxations from random starts, short hot dynamics, ligands placed anew and hops of anions. Only forms in which every ligand is whole and bonded to the reacting atom, and no other metal atom has moved by over 1.6 Å, were counted. Those counts include a deeper search, from new starts and with more moves of anions, for the surface without its Zr atom and 4 F. The vacancy was also searched without the limit on moves, which gained 0.1 eV at most. More starts were then made from these states' forms and their relatives' (with other ligands, or more or fewer, on this slab or a like one), and most were first relaxed and ranked with a second learned potential. Such a start led DFT to the given form of [the starting surface] and [the surface with 1 OiPr on its Zr atom and 1 F fewer]. This record's counts and times leave out that ranking, and the starts that weren't kept. Molecules' shapes and spins were searched with the learned potential OrbMol-v2. DFT relaxed the lowest one or few of each, and its own lowest is given. A lower form may exist.", "crystal": "The bulk crystal is ZrF₄ in the space group C2/c, relaxed in r²SCAN+rVV10, with a 3×3×4 mesh of k-points."}, "known_errors": ["This sort missed our check against the temperatures at which chlorosilanes and TiCl₄ begin to etch fluoride powders, which tests only an order. Over 17 cases, the energy of an atom's whole removal from one flat face in r²SCAN+rVV10 put 28 of 38 like pairs (74%) in the measured order, where the mark was 75% and chance gives 50%. Those cases rest on seven slabs, and no other ligand or sort of surface was tested.", "A search with twice the effort and another seed led DFT to a form of one of the changed surfaces over 0.1 eV lower in 11 of 46 repeated cases (by up to 1.33 eV). Those repeats were made without any deeper search. On halides, slabs with 1.5 to 2.1 times the atoms changed 12 cases' energies by 0.076 eV on average (2.1% of their mean size), and by at most 0.22. VASP, on the same structures and where it found the same total moments, changed 26 cases' energies by 0.035 eV on average (1.3% of their mean size), and by at most 0.18. A finer k-mesh changed 24 cases' energies by 0.007 eV on average (0.2% of their mean size), and by at most 0.08.", "With two or more ligands on the atom, one search alone can miss a far lower form. ", "Molecules and crystals passed our check of the changes between like cases, against measured or tabulated enthalpies, which include the vibrations that these energies lack. r²SCAN+rVV10's mean errors, with their shares of the enthalpies' mean size, were 0.17 eV (5%) for 19 sublimations of halides, 0.10 eV (9%) for 13 gaseous dimers and adducts, 0.31 eV (33%) for 9 gas reactions that each exchange two to four F for Cl (half of it from InF₃ alone) and 0.33 eV (35%) for 4 reactions that form gaseous acetylacetonates. In the first two groups its values mostly lie above the enthalpies. On r²SCAN+rVV10's structures the four shares were 4, 8, 50 and 52% in HSE06-D3(BJ); 11, 10, 39 and 46% in rev-vdW-DF2; 43, 42, 41 and 53% in RPBE; 4, 5, 35 and 24% in ωB97M-V.", "Energies are electronic ones, extrapolated to no smearing, with no zero-point, thermal or entropy terms and no spin–orbit coupling. They hold for this slab and coverage, and the slab's size wasn't varied for this case.", "These are differences between minima. No barrier was calculated, nor any decomposition of the ligands, and each gas is the one written molecule, though some would condense or form larger ones."], "values": [{"quantity": "energy to take up the last ligand from its acid", "definition": "[the starting surface] + iPrOH → [the surface with 1 OiPr on its Zr atom and 1 F fewer] + HF", "eV": {"r²SCAN+rVV10": -0.11, "HSE06-D3(BJ)": -0.14, "rev-vdW-DF2": -0.06, "RPBE": 0.68, "ωB97M-V": -0.15, "r²SCAN+rVV10 on a finer k-mesh": -0.11}, "agreement": "The 4 methods with dispersion agree on the sign, and span 0.09 eV, or 82% of r²SCAN+rVV10's value. RPBE, without dispersion, has the opposite sign to r²SCAN+rVV10."}, {"quantity": "energy for the atom to leave with its ligands", "definition": "[the surface with 1 OiPr on its Zr atom and 1 F fewer] → [the surface without its Zr atom and 4 F] + ZrF₃(OiPr)", "eV": {"r²SCAN+rVV10": 2.57, "HSE06-D3(BJ)": 1.96, "rev-vdW-DF2": 1.59, "RPBE": -1.14, "ωB97M-V": 2.59, "r²SCAN+rVV10 on a finer k-mesh": 2.56}, "agreement": "The 4 methods with dispersion agree on the sign, and span 1.00 eV, or 39% of r²SCAN+rVV10's value. RPBE, without dispersion, has the opposite sign to r²SCAN+rVV10."}, {"quantity": "energy for the atom to leave as its plain halide", "definition": "[the starting surface] → [the surface without its Zr atom and 4 F] + ZrF₄", "eV": {"r²SCAN+rVV10": 2.1, "HSE06-D3(BJ)": 1.54, "rev-vdW-DF2": 1.21, "RPBE": -0.87, "ωB97M-V": 2.12, "r²SCAN+rVV10 on a finer k-mesh": 2.1}, "agreement": "The 4 methods with dispersion agree on the sign, and span 0.91 eV, or 43% of r²SCAN+rVV10's value. RPBE, without dispersion, has the opposite sign to r²SCAN+rVV10."}, {"quantity": "energy of the whole removal from this site", "definition": "[the starting surface] + iPrOH → [the surface without its Zr atom and 4 F] + ZrF₃(OiPr) + HF", "eV": {"r²SCAN+rVV10": 2.45, "HSE06-D3(BJ)": 1.82, "rev-vdW-DF2": 1.53, "RPBE": -0.46, "ωB97M-V": 2.44, "r²SCAN+rVV10 on a finer k-mesh": 2.45}, "agreement": "The 4 methods with dispersion agree on the sign, and span 0.92 eV, or 38% of r²SCAN+rVV10's value. RPBE, without dispersion, has the opposite sign to r²SCAN+rVV10."}, {"quantity": "energy of the whole removal from the bulk crystal", "definition": "[one Zr atom's share of the bulk crystal] + iPrOH → ZrF₃(OiPr) + HF", "eV": {"r²SCAN+rVV10": 2.95, "HSE06-D3(BJ)": 2.57, "rev-vdW-DF2": 2.21, "RPBE": 0.79, "ωB97M-V": 2.95}, "agreement": "The 4 methods with dispersion agree on the sign, and span 0.74 eV, or 25% of r²SCAN+rVV10's value. RPBE, without dispersion, has the same sign as r²SCAN+rVV10."}], "notes": ["HSE06-D3(BJ), rev-vdW-DF2 and above all RPBE put the prepared surface below the rebuilt one, which shifts their values wherever only one side is rebuilt."], "states": {"about": "All of these are r²SCAN+rVV10's, unless a key names another method. An atom's number is its place in the cell, and a bonded neighbour is any atom within about 1.3 times the sum of the covalent radii. A slab's gap and edges are those of the whole thin slab at its k-points, surface states and underside included, so they aren't the material's own. Where a molecule has no bound empty level, its LUMO is a state of its box. The dipole is the whole cell's, and is positive where its positive end is on top. Numbers differ from state to state. Positions are those of the reacting atom, its ligands and their bonded neighbours, or of the atoms around a vacancy, with the vacuum along +z.", "each": [{"state": "the starting surface", "formula": "Zr₃₃F₁₃₂", "other_starts_relaxed_by_dft_lie_higher_by_eV": [0.06], "bonded_neighbours_Å": {"Zr161": "F164 1.88, F146 2.00, F165 2.04, F162 2.07, F141 2.07, F163 2.08"}, "bonds_that_tie_it_to_the_surface_Å": {"Zr161": [2.0, 2.04, 2.07, 2.07, 2.08]}, "bader_charges_e": {"Zr161": 2.88}, "gap_eV": {"r²SCAN+rVV10": 5.35, "HSE06-D3(BJ)": 6.89}, "band_edges_from_the_vacuum_eV": {"r²SCAN+rVV10": {"highest_filled": -10.2, "lowest_empty": -4.84}, "HSE06-D3(BJ)": {"highest_filled": -11.37, "lowest_empty": -4.48}}, "dipole_e_Å": 0.36, "positions_Å": "F141 9.02 8.54 17.37; F146 10.94 7.50 18.76; Zr161 9.47 8.69 19.39; F162 7.69 9.72 19.18; F163 10.50 10.39 18.79; F164 9.75 8.88 21.24; F165 8.31 7.00 19.41"}, {"state": "the surface with 1 OiPr on its Zr atom and 1 F fewer", "formula": "Zr₃₃C₃H₇OF₁₃₁", "other_starts_relaxed_by_dft_lie_higher_by_eV": [0.1, 0.18, 0.23, 0.41], "bonded_neighbours_Å": {"Zr161": "F163 1.89, F146 2.00, F162 2.06, F141 2.08, F164 2.09, O165 2.10"}, "bonds_that_tie_it_to_the_surface_Å": {"Zr161": [2.0, 2.06, 2.08, 2.09]}, "ligands'_bonds_to_metal_atoms_Å": ["OiPr: O165–Zr23 2.17, O165–Zr161 2.10"], "rise_from_its_starting_place_Å": -0.03, "bader_charges_e": {"Zr161": 2.85, "O165": -1.2, "sum over the ligands": -0.56}, "gap_eV": {"r²SCAN+rVV10": 4.5, "HSE06-D3(BJ)": 5.72}, "band_edges_from_the_vacuum_eV": {"r²SCAN+rVV10": {"highest_filled": -8.89, "lowest_empty": -4.39}, "HSE06-D3(BJ)": {"highest_filled": -9.74, "lowest_empty": -4.02}}, "dipole_e_Å": 0.73, "positions_Å": "Zr23 11.15 11.24 16.97; F141 7.69 9.70 19.18; F146 10.95 7.46 18.75; Zr161 9.52 8.72 19.35; F162 9.09 8.61 17.34; F163 9.70 8.73 21.24; F164 8.33 7.01 19.32; O165 10.60 10.48 18.92; C166 10.98 11.52 19.91; C167 12.12 10.98 20.75; C168 9.78 11.97 20.71; H169 11.34 12.38 19.31; H170 11.75 10.22 21.43; H171 12.91 10.55 20.14; H172 12.55 11.79 21.35; H173 9.45 11.17 21.37; H174 10.07 12.82 21.33; H175 8.96 12.29 20.07"}, {"state": "iPrOH", "formula": "C₃H₈O", "bonded_neighbours_Å": {"H1": "O2 0.96"}, "bader_charges_e": {"H1": 0.55, "O2": -1.11}}, {"state": "HF", "formula": "HF", "bonded_neighbours_Å": {"H1": "F2 0.92"}, "bader_charges_e": {"H1": 0.72, "F2": -0.72}}, {"state": "the surface without its Zr atom and 4 F", "formula": "Zr₃₂F₁₂₈", "other_starts_relaxed_by_dft_lie_higher_by_eV": [0.28], "bonded_neighbours_Å": {"F141": "Zr21 1.88", "F160": "Zr23 1.87", "Zr21": "F141 1.88, F142 1.91, F114 2.12, F111 2.14, F127 2.17, F110 2.21, F128 2.25", "Zr30": "F147 1.87, F128 2.02, F117 2.04, F134 2.04, F139 2.05, F109 2.12", "Zr26": "F148 1.87, F118 2.07, F122 2.08, F120 2.08, F125 2.10, F126 2.15, F121 2.20", "Zr22": "8 F at 2.07 to 2.14"}, "gap_eV": {"r²SCAN+rVV10": 5.56, "HSE06-D3(BJ)": 7.06}, "dipole_e_Å": 0.02, "positions_Å": "Zr21 5.99 9.62 17.95; Zr22 8.85 8.41 15.14; Zr26 12.36 7.21 17.04; Zr30 7.30 5.73 17.91; F141 6.92 10.15 19.50; F160 11.33 11.30 18.92"}, {"state": "ZrF₃(OiPr)", "formula": "ZrC₃H₇OF₃", "bonded_neighbours_Å": {"Zr1": "O5 1.90, F2 1.91, F4 1.91, F3 1.91"}, "bader_charges_e": {"Zr1": 2.71, "F2": -0.71, "F3": -0.71, "F4": -0.71, "O5": -1.23}, "homo_lumo_gap_eV": {"r²SCAN+rVV10": 6.48, "HSE06-D3(BJ)": 7.58}, "positions_Å": "Zr1 11.10 8.76 8.38; F2 11.29 9.81 9.96; F3 12.56 7.53 8.24; F4 11.07 9.91 6.85; O5 9.47 7.79 8.46; C6 8.20 7.16 8.52; C7 7.49 7.36 7.20; C8 7.42 7.70 9.70; H9 8.39 6.09 8.67; H10 7.31 8.42 7.03; H11 8.08 6.97 6.37; H12 6.52 6.84 7.21; H13 7.98 7.57 10.63; H14 6.47 7.19 9.79; H15 7.23 8.77 9.56"}, {"state": "ZrF₄", "formula": "ZrF₄", "bonded_neighbours_Å": {"Zr1": "F5 1.90, F3 1.90, F2 1.90, F4 1.90"}, "bader_charges_e": {"Zr1": 2.75, "F5": -0.69}}]}, "run_times": ["r²SCAN+rVV10 relaxation in our DFT code, with the learned potential PET-MAD choosing the steps, 11 runs (160 to 175 atoms): 61 to 258 s each on 16 vCPUs (AMD EPYC, AMD EPYC 9755, Intel Xeon).", "r²SCAN+rVV10 single point in our DFT code, with a search for lower electronic states, 14 runs (160 to 175 atoms): 142 to 898 s each on 16 vCPUs (AMD EPYC, AMD EPYC 9755, Intel Xeon, Intel Xeon 6975P-C).", "search for low forms with the learned potential PET-MAD and D3(BJ), 5 runs (160 to 175 atoms): 2,609 to 4,687 s each on 16 vCPUs (AMD EPYC, Intel Xeon).", "search for low forms with the learned potential PET-MAD and D3(BJ) (165 atoms): 3,458 s on 32 vCPUs (AMD EPYC).", "rev-vdW-DF2 single point in our DFT code, with a search for lower electronic states, 4 runs (160 to 175 atoms): 96 to 191 s each on 16 vCPUs (AMD EPYC, AMD EPYC 9755).", "RPBE single point in our DFT code, with a search for lower electronic states, 4 runs (160 to 175 atoms): 77 to 186 s each on 16 vCPUs (AMD EPYC, AMD EPYC 9755).", "HSE06-D3(BJ) single point in our DFT code, with a search for lower electronic states, 2 runs (165 to 175 atoms): 23 to 25 s each on one H100.", "ωB97M-V single point in our DFT code, with a search for lower electronic states, 2 runs (165 to 175 atoms): 79 to 87 s each on one H100.", "a run of our DFT code that needed more memory (175 atoms): 1,426 s on 16 vCPUs (AMD EPYC 9755).", "r²SCAN+rVV10 single point in our DFT code, with a search for lower electronic states (175 atoms): 765 s on 32 vCPUs (AMD EPYC 9755).", "search for a molecule's low forms with the learned potential OrbMol-v2, 4 runs (2 to 15 atoms): 13 to 27 s each on 8 vCPUs (AMD EPYC, Intel Xeon).", "r²SCAN+rVV10 relaxation of a molecule in our DFT code, with the learned potential OrbMol-v2 choosing the steps, 4 runs (2 to 15 atoms): 12 to 35 s each on 16 vCPUs (AMD EPYC).", "r²SCAN+rVV10 single point of a molecule in our DFT code, with a search for lower electronic states, 6 runs (2 to 12 atoms): 27 to 68 s each on 8 vCPUs (AMD EPYC).", "rev-vdW-DF2 single point of a molecule in our DFT code, with a search for lower electronic states, 3 runs (2 to 12 atoms): 18 to 24 s each on 8 vCPUs (AMD EPYC).", "RPBE single point of a molecule in our DFT code, with a search for lower electronic states, 3 runs (2 to 12 atoms): 9 to 14 s each on 8 vCPUs (AMD EPYC).", "HSE06-D3(BJ) single point of a molecule in our DFT code, with a search for lower electronic states, 2 runs (2 to 12 atoms): 19 to 32 s each on 8 vCPUs (AMD EPYC).", "a run of our DFT code that needed more memory (12 atoms): 41 s on 8 vCPUs (AMD EPYC).", "ωB97M-V single point of a molecule in our DFT code, with a search for lower electronic states, 2 runs (5 to 12 atoms): 14 to 16 s each on one H200.", "ωB97M-V single point of a molecule in our DFT code, with a search for lower electronic states (2 atoms): 66 s on 8 vCPUs (AMD EPYC).", "HSE06-D3(BJ) single point in our DFT code, with a search for lower electronic states, 2 runs (160 atoms): 21 to 22 s each on one H200.", "ωB97M-V single point in our DFT code, with a search for lower electronic states, 2 runs (160 atoms): 59 to 61 s each on one H200.", "r²SCAN+rVV10 single point of a molecule in our DFT code, with a search for lower electronic states, 2 runs (15 atoms): 55 to 68 s each on 16 vCPUs (Intel Xeon).", "rev-vdW-DF2 single point of a molecule in our DFT code, with a search for lower electronic states (15 atoms): 45 s on 16 vCPUs (AMD EPYC).", "RPBE single point of a molecule in our DFT code, with a search for lower electronic states (15 atoms): 45 s on 16 vCPUs (Intel Xeon).", "HSE06-D3(BJ) single point of a molecule in our DFT code, with a search for lower electronic states (15 atoms): 65 s on 16 vCPUs (AMD EPYC).", "ωB97M-V single point of a molecule in our DFT code, with a search for lower electronic states (15 atoms): 340 s on 16 vCPUs (Intel Xeon).", "HSE06-D3(BJ) single point of a molecule in our DFT code, with a search for lower electronic states (5 atoms): 12 s on one H200.", "r²SCAN+rVV10 single point of the bulk crystal in our DFT code, with a search for lower electronic states (30 atoms): 18 s on 16 vCPUs (AMD EPYC).", "rev-vdW-DF2 single point of the bulk crystal in our DFT code, with a search for lower electronic states (30 atoms): 11 s on 16 vCPUs (AMD EPYC).", "RPBE single point of the bulk crystal in our DFT code, with a search for lower electronic states (30 atoms): 10 s on 16 vCPUs (AMD EPYC).", "HSE06-D3(BJ) single point of the bulk crystal in our DFT code, with a search for lower electronic states (30 atoms): 23 s on one H200.", "ωB97M-V single point of the bulk crystal in our DFT code, with a search for lower electronic states (30 atoms): 36 s on one H200."]}